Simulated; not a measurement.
{"formula": "Y3Pd5", "space_group": "Cmcm", "property": "surface energy and work function", "of": {"face": "(1 1 1)", "termination": "Y, with Y at 0.36 Å and 2 Pd at 0.54 Å beneath it as cut"}, "method": {"name": "r²SCAN on a slab", "program": "dft", "known_error": "In our r²SCAN tests, work functions were 0.2 eV too low on average and up to 0.7 (37 faces of 16 crystals), and five elements' mean surface energies within 21% of measurement; compounds' are untested."}, "notes": ["The surface stress is rough: in our test on one face of a metal, it went from 0.8 to 1.9 N/m with the mesh and the thickness.", "The cut breaks 24.7 Y–Pd (2.79 to 3.13 Å), 4.6 Pd–Pd (2.82 to 3.07 Å) and 3.1 Y–Y (3.67 Å) bonds per nm², for the two new faces together.", "The slab is bare and stoichiometric. A learned potential (PET-OMat) chose its cut and starting positions, from which r²SCAN relaxed it. A reconstruction may have been missed, and no other thickness was tried."], "caution": "Some of these results are doubtful; see the notes after them.", "structure": {"cell": {"a": 9.173, "b": 7.137, "c": 9.598}, "sites": [["Y", "4c", 0, 0.1212, 0.25], ["Y", "8e", 0.2975, 0, 0], ["Pd", "4c", 0, 0.5199, 0.25], ["Pd", "8f", 0, 0.1865, 0.548], ["Pd", "8g", 0.2221, 0.7806, 0.25]], "relaxed_in": "r²SCAN", "starting_structure": "a calculated one from the Open Quantum Materials Database", "slab": {"atoms": 48, "thickness_A": 14.6, "surface_cell": {"a": 5.81, "b": 11.22, "gamma": 82.7}}}, "values": {"surface_energy_J_per_m2": 1.31, "work_function_eV": 3.53, "tensile_surface_stress_averaged_over_directions_N_per_m": 2.6, "outer_atoms_move_out_from_slab_middle_A": {"Y": -0.28}}, "ground_state": {"method": "r²SCAN", "program": "dft", "energy_above_hull_meV_per_atom": 0, "magnetic_order": "none"}, "notes_on_the_results": {"notes": ["Relaxing forms new Pd–Pd bonds of 2.84 Å in place of severed ones.", "It moves Y atoms by up to 1.3 Å, so the values are of a face that has rearranged, and may no longer end as it was cut.", "Another cut of this face gives 1.26 J/m²."]}, "run_times": {"this_property": ["The learned potential PET-OMat, first guess at the structure, which DFT may not use (16 atoms): 15 s on 4 vCPUs (AMD EPYC).", "The learned potential PET-OMat, screening and relaxations of candidate slabs, 3 runs (at most 112 atoms): from 56 s (1 face) to 3.9 min (12 faces) on 16 vCPUs, summing to 6.1 min.", "r²SCAN relaxation in a fixed cell, 5 runs (cell with vacuum): from 70 s (32 atoms, 49 k-points, 4 steps) to 5.5 min (48 atoms, 28 k-points, 8 steps) on 16 vCPUs (Intel Xeon), summing to 13 min.", "r²SCAN single point, 4 runs: from 99 s (16 atoms, 700 k-points) to 4.7 min (16 atoms, 720 k-points) on 4 vCPUs, summing to 13 min.", "r²SCAN single point, 4 runs (cell with vacuum): from 61 s (32 atoms, 60 k-points) to 2.6 min (48 atoms, 50 k-points) on 16 vCPUs, summing to 7.4 min.", "Together these used 8.0 vCPU-hours.", "These runs were for 5 cuts of its faces together."]}}